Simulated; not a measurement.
{"material": "amorphous Ti₀.₉B₀.₁O₁.₁₉N₀.₅₁ on GaN", "family": "amorphous insulators on GaN and silicon carbide", "design": {"channel": "GaN", "host": "Ti", "guest": "B", "share": 0.1, "nitrogen": 0.3}, "what": "one periodic stack of amorphous Ti₀.₉B₀.₁O₁.₁₉N₀.₅₁ and GaN(0001), with two interfaces", "formula": "Ga120Ti39B4H18N144O57", "method": "Quenched from the melt with the learned potential PET-MAD, and partly relaxed in r²SCAN with the channel's inner planes held. The barriers use this stack's line-up, HSE06 edges for the channel, and dielectric-dependent PBE0 edges for the vibrating glass. The channel is two mirrored halves, whose backs are capped with hydrogen and face each other across a gap.", "check_against_measurements": {"summary": "Barriers for holes were compared with 18 photoemission values from three groups, mostly of simple oxides on GaN. A change of insulator within one group's values was 0.63 eV off, against 1.03 eV for predicting no change, but among the metal oxides alone it was hardly better than predicting no change. Barriers for electrons failed the same check (1.6 eV off, no better than no change), and oxynitrides, the interface's own dipole and the other properties are unchecked.", "properties": {"barrier for holes": {"bar": "missed, with an error in a change of 0.63 eV, where 0.5 was allowed and predicting no change gives 1.03", "least_change_taken_as_resolved": "0.65 eV"}}, "failed": {"barrier for electrons": "an error in a change of 1.63 eV, against a bar of 0.50 and 1.60 for predicting no change"}}, "known_limit": "Against 12 measured cases on GaN and SiC, ten of this method's conduction edges were within about 0.8 eV, as often high as low. MgO's was about 3 eV too low, and that of an oxide of Al and Ti 1.5 eV too high. So a change in the barrier for electrons between insulators was no better than predicting none.", "caveats": ["By our own rule, a cell is partly crystallised if its cations' strongest Bragg peak is over half a perfect crystal's. Glassy ones have 0.15 to 0.4 of it, and some lie between.", "The hybrid's gaps of these glasses can miss those of real films by about 2 eV either way. Silica's is 9.9 eV against a measured 8.9 (Afanas'ev and Stesmans, 2000), and MgO's barriers on GaN are 2.3 eV for holes and 0.1 for electrons, against a measured 1.2 and 2.8 (Supardan and colleagues, 2019)."], "against_photoemission": "This very pair wasn't compared. In the check's TiO₂ on GaN, the insulator's conduction edge over the channel's valence edge is 0.53 eV above one group's measured value, and the barrier for holes is 0.34 eV above one group's measured value. Nitrogen moves the valence edge, and this design may miss by another amount.", "quench_ps": 14.4, "partly_crystallised": false, "strongest_bragg_peak_of_the_cations": 0.249, "barriers_ev": {"electrons": 0.34, "holes": -0.204}, "r2scan_gap_at_one_k_point_ev": 1.752, "largest_force_left_ev_angstrom": 0.11, "structure_from_learned_potential": {"lattice_angstrom": [[9.567, 5.524, 0.0], [-9.567, 5.524, 0.0], [0.0, 0.0, 44.509]], "sites_fractional": [["Ga", 0.0068, 0.5008, 0.6322], ["Ga", 0.1677, 0.835, 0.6276], ["Ga", 0.0003, 0.0001, 0.6307], ["Ga", 0.1714, 0.3338, 0.6299], ["Ga", 0.3363, 0.6689, 0.6279], ["Ga", 0.3358, 0.1689, 0.6297], ["Ga", 0.5048, 0.5004, 0.6296], ["Ga", 0.6639, 0.829, 0.63], ["Ga", 0.5033, 0.0004, 0.6281], ["Ga", 0.6663, 0.3321, 0.6293], ["Ga", 0.8398, 0.6655, 0.6304], ["Ga", 0.8365, 0.1742, 0.6315], ["N", 0.1669, 0.6661, 0.6149], ["N", 0.337, 0.0031, 0.6159], ["N", 0.1678, 0.1654, 0.6155], ["N", 0.3376, 0.5013, 0.6161], ["N", 0.5028, 0.8343, 0.6142], ["N", 0.5008, 0.3335, 0.6149], ["N", 0.673, 0.667, 0.6159], ["N", 0.8316, 0.0018, 0.6183], ["N", 0.6699, 0.1677, 0.6151], ["N", 0.8377, 0.4965, 0.6168], ["N", 0.0005, 0.8353, 0.6154], ["N", 0.0044, 0.3348, 0.6161], ["Ga", 0.1659, 0.6656, 0.5716], ["Ga", 0.3341, 0.0009, 0.5717], ["Ga", 0.1667, 0.1664, 0.5719], ["Ga", 0.3338, 0.4997, 0.5719], ["Ga", 0.5006, 0.8335, 0.5711], ["Ga", 0.5, 0.3332, 0.5715], ["Ga", 0.6678, 0.6667, 0.572], ["Ga", 0.8331, 0.0006, 0.5729], ["Ga", 0.6677, 0.1671, 0.5717], ["Ga", 0.8344, 0.4994, 0.5725], ["Ga", 0.9995, 0.8337, 0.5718], ["Ga", 0.0003, 0.3338, 0.5723], ["N", 0.0, 0.5, 0.5576], ["N", 0.1667, 0.8333, 0.5576], ["N", 0.0, 0.0, 0.5576], ["N", 0.1667, 0.3333, 0.5576], ["N", 0.3333, 0.6667, 0.5576], ["N", 0.3333, 0.1667, 0.5576], ["N", 0.5, 0.5, 0.5576], ["N", 0.6667, 0.8333, 0.5576], ["N", 0.5, 0.0, 0.5576], ["N", 0.6667, 0.3333, 0.5576], ["N", 0.8333, 0.6667, 0.5576], ["N", 0.8333, 0.1667, 0.5576], ["Ga", 0.0, 0.5, 0.5137], ["Ga", 0.1667, 0.8333, 0.5137], ["Ga", 0.0, 0.0, 0.5137], ["Ga", 0.1667, 0.3333, 0.5137], ["Ga", 0.3333, 0.6667, 0.5137], ["Ga", 0.3333, 0.1667, 0.5137], ["Ga", 0.5, 0.5, 0.5137], ["Ga", 0.6667, 0.8333, 0.5137], ["Ga", 0.5, 0.0, 0.5137], ["Ga", 0.6667, 0.3333, 0.5137], ["Ga", 0.8333, 0.6667, 0.5137], ["Ga", 0.8333, 0.1667, 0.5137], ["N", 0.1667, 0.6667, 0.4993], ["N", 0.3333, 1.0, 0.4993], ["N", 0.1667, 0.1667, 0.4993], ["N", 0.3333, 0.5, 0.4993], ["N", 0.5, 0.8333, 0.4993], ["N", 0.5, 0.3333, 0.4993], ["N", 0.6667, 0.6667, 0.4993], ["N", 0.8333, 1.0, 0.4993], ["N", 0.6667, 0.1667, 0.4993], ["N", 0.8333, 0.5, 0.4993], ["N", 0.0, 0.8333, 0.4993], ["N", 1.0, 0.3333, 0.4993], ["Ga", 0.1667, 0.6667, 0.4553], ["Ga", 0.3333, 1.0, 0.4553], ["Ga", 0.1667, 0.1667, 0.4553], ["Ga", 0.3333, 0.5, 0.4553], ["Ga", 0.5, 0.8333, 0.4553], ["Ga", 0.5, 0.3333, 0.4553], ["Ga", 0.6667, 0.6667, 0.4553], ["Ga", 0.8333, 1.0, 0.4553], ["Ga", 0.6667, 0.1667, 0.4553], ["Ga", 0.8333, 0.5, 0.4553], ["Ga", 0.0, 0.8333, 0.4553], ["Ga", 1.0, 0.3333, 0.4553], ["N", 0.0, 0.5, 0.4409], ["N", 0.1667, 0.8333, 0.4409], ["N", 0.0, 0.0, 0.4409], ["N", 0.1667, 0.3333, 0.4409], ["N", 0.3333, 0.6667, 0.4409], ["N", 0.3333, 0.1667, 0.4409], ["N", 0.5, 0.5, 0.4409], ["N", 0.6667, 0.8333, 0.4409], ["N", 0.5, 0.0, 0.4409], ["N", 0.6667, 0.3333, 0.4409], ["N", 0.8333, 0.6667, 0.4409], ["N", 0.8333, 0.1667, 0.4409], ["Ga", 0.0, 0.5, 0.397], ["Ga", 0.1667, 0.8333, 0.397], ["Ga", 0.0, 0.0, 0.397], ["Ga", 0.1667, 0.3333, 0.397], ["Ga", 0.3333, 0.6667, 0.397], ["Ga", 0.3333, 0.1667, 0.397], ["Ga", 0.5, 0.5, 0.397], ["Ga", 0.6667, 0.8333, 0.397], ["Ga", 0.5, 0.0, 0.397], ["Ga", 0.6667, 0.3333, 0.397], ["Ga", 0.8333, 0.6667, 0.397], ["Ga", 0.8333, 0.1667, 0.397], ["N", 0.1667, 0.6667, 0.3826], ["N", 0.3333, 1.0, 0.3826], ["N", 0.1667, 0.1667, 0.3826], ["N", 0.3333, 0.5, 0.3826], ["N", 0.5, 0.8333, 0.3826], ["N", 0.5, 0.3333, 0.3826], ["N", 0.6667, 0.6667, 0.3826], ["N", 0.8333, 1.0, 0.3826], ["N", 0.6667, 0.1667, 0.3826], ["N", 0.8333, 0.5, 0.3826], ["N", 0.0, 0.8333, 0.3826], ["N", 1.0, 0.3333, 0.3826], ["H", 0.3333, 1.0, 0.3597], ["H", 0.1667, 0.1667, 0.3597], ["H", 0.3333, 0.5, 0.3597], ["H", 0.5, 0.8333, 0.3597], ["H", 0.6667, 0.6667, 0.3597], ["H", 0.6667, 0.1667, 0.3597], ["H", 0.8333, 0.5, 0.3597], ["H", 0.0, 0.8333, 0.3597], ["H", 1.0, 0.3333, 0.3597], ["Ga", 0.9984, 0.4967, 0.0026], ["Ga", 0.1627, 0.8342, 0.0017], ["Ga", 0.9953, 0.9971, 0.0011], ["Ga", 0.1665, 0.3316, 0.9991], ["Ga", 0.333, 0.6702, 0.9991], ["Ga", 0.328, 0.1677, 0.9975], ["Ga", 0.5013, 0.5028, 0.0015], ["Ga", 0.6686, 0.8406, 0.9978], ["Ga", 0.492, 0.9987, 0.9994], ["Ga", 0.6602, 0.3278, 0.0004], ["Ga", 0.8346, 0.6623, 0.0009], ["Ga", 0.8306, 0.1656, 0.0011], ["N", 0.1661, 0.6679, 0.0143], ["N", 0.3304, 0.0036, 0.0142], ["N", 0.1641, 0.1654, 0.0145], ["N", 0.3323, 0.5031, 0.0138], ["N", 0.4982, 0.8346, 0.0134], ["N", 0.4953, 0.3316, 0.0141], ["N", 0.6696, 0.6724, 0.0128], ["N", 0.8309, 0.0005, 0.0152], ["N", 0.6604, 0.1618, 0.0145], ["N", 0.828, 0.4929, 0.015], ["N", 0.9964, 0.8312, 0.0158], ["N", 0.9994, 0.3295, 0.0147], ["Ga", 0.1674, 0.6673, 0.0585], ["Ga", 0.3335, 0.0015, 0.0582], ["Ga", 0.1669, 0.1666, 0.0581], ["Ga", 0.3328, 0.5004, 0.0581], ["Ga", 0.5001, 0.8337, 0.0578], ["Ga", 0.4988, 0.3322, 0.0581], ["Ga", 0.6676, 0.6685, 0.0578], ["Ga", 0.833, 0.9998, 0.0585], ["Ga", 0.6656, 0.1658, 0.0583], ["Ga", 0.8322, 0.4989, 0.0588], ["Ga", 0.9997, 0.8334, 0.059], ["Ga", 0.0002, 0.332, 0.0586], ["N", 0.0, 0.5, 0.0727], ["N", 0.1667, 0.8333, 0.0727], ["N", 0.0, 0.0, 0.0727], ["N", 0.1667, 0.3333, 0.0727], ["N", 0.3333, 0.6667, 0.0727], ["N", 0.3333, 0.1667, 0.0727], ["N", 0.5, 0.5, 0.0727], ["N", 0.6667, 0.8333, 0.0727], ["N", 0.5, 0.0, 0.0727], ["N", 0.6667, 0.3333, 0.0727], ["N", 0.8333, 0.6667, 0.0727], ["N", 0.8333, 0.1667, 0.0727], ["Ga", 0.0, 0.5, 0.1167], ["Ga", 0.1667, 0.8333, 0.1167], ["Ga", 0.0, 0.0, 0.1167], ["Ga", 0.1667, 0.3333, 0.1167], ["Ga", 0.3333, 0.6667, 0.1167], ["Ga", 0.3333, 0.1667, 0.1167], ["Ga", 0.5, 0.5, 0.1167], ["Ga", 0.6667, 0.8333, 0.1167], ["Ga", 0.5, 0.0, 0.1167], ["Ga", 0.6667, 0.3333, 0.1167], ["Ga", 0.8333, 0.6667, 0.1167], ["Ga", 0.8333, 0.1667, 0.1167], ["N", 0.1667, 0.6667, 0.1311], ["N", 0.3333, 1.0, 0.1311], ["N", 0.1667, 0.1667, 0.1311], ["N", 0.3333, 0.5, 0.1311], ["N", 0.5, 0.8333, 0.1311], ["N", 0.5, 0.3333, 0.1311], ["N", 0.6667, 0.6667, 0.1311], ["N", 0.8333, 1.0, 0.1311], ["N", 0.6667, 0.1667, 0.1311], ["N", 0.8333, 0.5, 0.1311], ["N", 0.0, 0.8333, 0.1311], ["N", 1.0, 0.3333, 0.1311], ["Ga", 0.1667, 0.6667, 0.1751], ["Ga", 0.3333, 1.0, 0.1751], ["Ga", 0.1667, 0.1667, 0.1751], ["Ga", 0.3333, 0.5, 0.1751], ["Ga", 0.5, 0.8333, 0.1751], ["Ga", 0.5, 0.3333, 0.1751], ["Ga", 0.6667, 0.6667, 0.1751], ["Ga", 0.8333, 1.0, 0.1751], ["Ga", 0.6667, 0.1667, 0.1751], ["Ga", 0.8333, 0.5, 0.1751], ["Ga", 0.0, 0.8333, 0.1751], ["Ga", 1.0, 0.3333, 0.1751], ["N", 0.0, 0.5, 0.1894], ["N", 0.1667, 0.8333, 0.1894], ["N", 0.0, 0.0, 0.1894], ["N", 0.1667, 0.3333, 0.1894], ["N", 0.3333, 0.6667, 0.1894], ["N", 0.3333, 0.1667, 0.1894], ["N", 0.5, 0.5, 0.1894], ["N", 0.6667, 0.8333, 0.1894], ["N", 0.5, 0.0, 0.1894], ["N", 0.6667, 0.3333, 0.1894], ["N", 0.8333, 0.6667, 0.1894], ["N", 0.8333, 0.1667, 0.1894], ["Ga", 0.0, 0.5, 0.2334], ["Ga", 0.1667, 0.8333, 0.2334], ["Ga", 0.0, 0.0, 0.2334], ["Ga", 0.1667, 0.3333, 0.2334], ["Ga", 0.3333, 0.6667, 0.2334], ["Ga", 0.3333, 0.1667, 0.2334], ["Ga", 0.5, 0.5, 0.2334], ["Ga", 0.6667, 0.8333, 0.2334], ["Ga", 0.5, 0.0, 0.2334], ["Ga", 0.6667, 0.3333, 0.2334], ["Ga", 0.8333, 0.6667, 0.2334], ["Ga", 0.8333, 0.1667, 0.2334], ["N", 0.1667, 0.6667, 0.2478], ["N", 0.3333, 1.0, 0.2478], ["N", 0.1667, 0.1667, 0.2478], ["N", 0.3333, 0.5, 0.2478], ["N", 0.5, 0.8333, 0.2478], ["N", 0.5, 0.3333, 0.2478], ["N", 0.6667, 0.6667, 0.2478], ["N", 0.8333, 1.0, 0.2478], ["N", 0.6667, 0.1667, 0.2478], ["N", 0.8333, 0.5, 0.2478], ["N", 0.0, 0.8333, 0.2478], ["N", 1.0, 0.3333, 0.2478], ["H", 0.3333, 1.0, 0.2707], ["H", 0.1667, 0.1667, 0.2707], ["H", 0.3333, 0.5, 0.2707], ["H", 0.5, 0.8333, 0.2707], ["H", 0.6667, 0.6667, 0.2707], ["H", 0.6667, 0.1667, 0.2707], ["H", 0.8333, 0.5, 0.2707], ["H", 0.0, 0.8333, 0.2707], ["H", 1.0, 0.3333, 0.2707], ["O", 0.5348, 0.0001, 0.6694], ["Ti", 0.1554, 0.7458, 0.761], ["O", 0.6082, 0.1263, 0.8058], ["Ti", 0.0403, 0.3407, 0.6948], ["N", 0.9767, 0.9807, 0.9588], ["N", 0.1225, 0.8656, 0.858], ["Ti", 0.6032, 0.6407, 0.6984], ["Ti", 0.9322, 0.5298, 0.931], ["N", 0.9216, 0.2289, 0.7798], ["Ti", 0.6628, 0.145, 0.694], ["Ti", 0.1201, 0.3875, 0.7743], ["N", 0.659, 0.8841, 0.9561], ["Ti", 0.0821, 0.04, 0.8745], ["Ti", 0.266, 0.2182, 0.8213], ["N", 0.1862, 0.3329, 0.956], ["O", 0.5831, 0.9212, 0.7734], ["O", 0.6012, 0.9569, 0.8579], ["Ti", 0.7908, 0.0491, 0.8596], ["Ti", 0.554, 0.9466, 0.8181], ["Ti", 0.9044, 0.97, 0.7174], ["N", 0.675, 0.9893, 0.7147], ["O", 0.2304, 0.6667, 0.8565], ["O", 0.8409, 0.2282, 0.6728], ["B", 0.4722, 0.2422, 0.8774], ["O", 0.7583, 0.7655, 0.925], ["Ti", 0.4707, 0.5384, 0.8093], ["O", 0.4471, 0.982, 0.9566], ["N", 0.3148, 0.867, 0.9032], ["O", 0.6154, 0.7783, 0.6703], ["Ti", 0.7899, 0.3715, 0.8575], ["O", 0.0683, 0.6857, 0.7222], ["Ti", 0.2671, 0.6744, 0.8172], ["O", 0.8078, 0.3944, 0.8164], ["Ti", 0.1635, 0.1598, 0.6926], ["O", 0.7677, 0.4884, 0.7198], ["O", 0.8678, 0.6759, 0.7599], ["O", 0.5245, 0.4887, 0.6708], ["O", 0.4506, 0.3487, 0.8955], ["O", 0.3456, 0.8227, 0.7153], ["O", 0.0586, 0.5121, 0.6739], ["O", 0.6245, 0.2914, 0.6696], ["O", 0.0778, 0.002, 0.7256], ["O", 0.1649, 0.4877, 0.8092], ["O", 0.0141, 0.4832, 0.9618], ["O", 0.8789, 0.6518, 0.9608], ["Ti", 0.3854, 0.3771, 0.9366], ["Ti", 0.1255, 0.6888, 0.886], ["Ti", 0.5639, 0.2716, 0.8091], ["N", 0.4736, 0.6662, 0.7218], ["O", 0.0419, 0.9611, 0.7854], ["N", 0.1475, 0.2083, 0.8968], ["Ti", 0.3016, 0.3662, 0.8791], ["O", 0.6448, 0.692, 0.7741], ["B", 0.6409, 0.2543, 0.7418], ["O", 0.5928, 0.4697, 0.8011], ["N", 0.5348, 0.1877, 0.7201], ["O", 0.1178, 0.9725, 0.914], ["O", 0.8954, 0.98, 0.8791], ["O", 0.8518, 0.7515, 0.8199], ["O", 0.9442, 0.5778, 0.8585], ["N", 0.1599, 0.2303, 0.783], ["Ti", 0.6676, 0.5135, 0.7588], ["Ti", 0.4959, 0.8336, 0.6966], ["O", 0.9842, 0.6993, 0.9108], ["O", 0.5108, 0.5022, 0.96], ["Ti", 0.8408, 0.8002, 0.781], ["O", 0.0082, 0.4897, 0.7655], ["N", 0.5379, 0.4677, 0.7266], ["O", 0.7947, 0.1513, 0.9596], ["O", 0.0116, 0.0086, 0.6721], ["B", 0.6574, 0.7987, 0.9297], ["O", 0.7605, 0.2381, 0.7375], ["Ti", 0.4765, 0.7244, 0.7667], ["O", 0.1608, 0.8554, 0.9602], ["Ti", 0.2137, 0.0902, 0.7633], ["N", 0.3069, 0.167, 0.9529], ["N", 0.4624, 0.7141, 0.8123], ["O", 0.3437, 0.7007, 0.6686], ["Ti", 0.4489, 0.8428, 0.9283], ["N", 0.5954, 0.3033, 0.8546], ["O", 0.3299, 0.6805, 0.9554], ["Ti", 0.9931, 0.7233, 0.8324], ["N", 0.3687, 0.1769, 0.7931], ["O", 0.3316, 0.1862, 0.6722], ["O", 0.6518, 0.0398, 0.9193], ["O", 0.1058, 0.7139, 0.8025], ["N", 0.3669, 0.5006, 0.7724], ["Ti", 0.849, 0.3526, 0.7786], ["N", 0.3485, 0.4028, 0.8365], ["Ti", 0.7419, 0.0551, 0.7537], ["Ti", 0.9774, 0.0955, 0.7958], ["O", 0.8327, 0.2309, 0.8628], ["O", 0.2885, 0.247, 0.7268], ["O", 0.2986, 0.7126, 0.7698], ["O", 0.6384, 0.2988, 0.9592], ["O", 0.4974, 0.1631, 0.902], ["O", 0.1732, 0.8276, 0.6686], ["O", 0.7976, 0.0117, 0.8201], ["O", 0.0755, 0.1092, 0.8351], ["Ti", 0.8897, 0.6573, 0.7102], ["N", 0.3296, 0.1421, 0.8602], ["O", 0.9821, 0.1639, 0.7125], ["O", 0.1621, 0.4253, 0.7293], ["O", 0.8687, 0.6528, 0.6704], ["N", 0.6567, 0.3366, 0.7677], ["N", 0.0843, 0.534, 0.9088], ["Ti", 0.9374, 0.8147, 0.9369], ["N", 0.3251, 0.4865, 0.9105], ["O", 0.2313, 0.9272, 0.7587], ["N", 0.8515, 0.9684, 0.7589], ["O", 0.3725, 0.9033, 0.8262], ["O", 0.5487, 0.7676, 0.9105], ["N", 0.1635, 0.3163, 0.6725], ["B", 0.7117, 0.0268, 0.946], ["Ti", 0.1993, 0.5008, 0.9362], ["Ti", 0.3547, 0.4544, 0.7335], ["O", 0.7898, 0.3794, 0.908], ["Ti", 0.5008, 0.3084, 0.6966], ["O", 0.79, 0.7652, 0.7122], ["Ti", 0.2844, 0.9847, 0.9358], ["Ti", 0.1216, 0.1358, 0.9385], ["Ti", 0.1952, 0.7081, 0.6896], ["Ti", 0.6514, 0.2171, 0.9262], ["Ti", 0.3156, 0.9624, 0.8617]]}, "structure_after_r2scan": {"lattice_angstrom": [[9.567, 5.524, 0.0], [-9.567, 5.524, 0.0], [0.0, 0.0, 44.509]], "sites_fractional": [["Ga", 0.0078, 0.5014, 0.6327], ["Ga", 0.1686, 0.8349, 0.6283], ["Ga", 0.0013, 0.0002, 0.6311], ["Ga", 0.172, 0.3338, 0.6305], ["Ga", 0.3369, 0.6693, 0.6284], ["Ga", 0.3363, 0.1687, 0.6298], ["Ga", 0.506, 0.5004, 0.63], ["Ga", 0.6648, 0.829, 0.6303], ["Ga", 0.5048, 0.0007, 0.6286], ["Ga", 0.6668, 0.3321, 0.6297], ["Ga", 0.8402, 0.6658, 0.6307], ["Ga", 0.8372, 0.1748, 0.6318], ["N", 0.1678, 0.6665, 0.6151], ["N", 0.338, 0.0029, 0.6161], ["N", 0.1684, 0.1657, 0.6156], ["N", 0.3386, 0.5016, 0.6164], ["N", 0.5036, 0.8344, 0.6145], ["N", 0.5015, 0.3335, 0.6151], ["N", 0.6736, 0.667, 0.616], ["N", 0.8327, 0.0021, 0.6184], ["N", 0.6707, 0.168, 0.6152], ["N", 0.8384, 0.4969, 0.617], ["N", 0.0017, 0.8354, 0.6156], ["N", 0.0056, 0.3356, 0.6164], ["Ga", 0.1659, 0.6657, 0.5718], ["Ga", 0.3341, 0.0008, 0.572], ["Ga", 0.1667, 0.1665, 0.5721], ["Ga", 0.3339, 0.4998, 0.5723], ["Ga", 0.5006, 0.8336, 0.5714], ["Ga", 0.5001, 0.3333, 0.5718], ["Ga", 0.6678, 0.6667, 0.5722], ["Ga", 0.8331, 0.0007, 0.5731], ["Ga", 0.6678, 0.1672, 0.5719], ["Ga", 0.8346, 0.4995, 0.5728], ["Ga", 0.9997, 0.8337, 0.572], ["Ga", 0.0006, 0.334, 0.5726], ["N", 0.0, 0.5, 0.5576], ["N", 0.1667, 0.8333, 0.5576], ["N", 0.0, 0.0, 0.5576], ["N", 0.1667, 0.3333, 0.5576], ["N", 0.3333, 0.6667, 0.5576], ["N", 0.3333, 0.1667, 0.5576], ["N", 0.5, 0.5, 0.5576], ["N", 0.6667, 0.8333, 0.5576], ["N", 0.5, 0.0, 0.5576], ["N", 0.6667, 0.3333, 0.5576], ["N", 0.8333, 0.6667, 0.5576], ["N", 0.8333, 0.1667, 0.5576], ["Ga", 0.0, 0.5, 0.5137], ["Ga", 0.1667, 0.8333, 0.5137], ["Ga", 0.0, 0.0, 0.5137], ["Ga", 0.1667, 0.3333, 0.5137], ["Ga", 0.3333, 0.6667, 0.5137], ["Ga", 0.3333, 0.1667, 0.5137], ["Ga", 0.5, 0.5, 0.5137], ["Ga", 0.6667, 0.8333, 0.5137], ["Ga", 0.5, 0.0, 0.5137], ["Ga", 0.6667, 0.3333, 0.5137], ["Ga", 0.8333, 0.6667, 0.5137], ["Ga", 0.8333, 0.1667, 0.5137], ["N", 0.1667, 0.6667, 0.4993], ["N", 0.3333, 1.0, 0.4993], ["N", 0.1667, 0.1667, 0.4993], ["N", 0.3333, 0.5, 0.4993], ["N", 0.5, 0.8333, 0.4993], ["N", 0.5, 0.3333, 0.4993], ["N", 0.6667, 0.6667, 0.4993], ["N", 0.8333, 1.0, 0.4993], ["N", 0.6667, 0.1667, 0.4993], ["N", 0.8333, 0.5, 0.4993], ["N", 0.0, 0.8333, 0.4993], ["N", 1.0, 0.3333, 0.4993], ["Ga", 0.1667, 0.6667, 0.4553], ["Ga", 0.3333, 1.0, 0.4553], ["Ga", 0.1667, 0.1667, 0.4553], ["Ga", 0.3333, 0.5, 0.4553], ["Ga", 0.5, 0.8333, 0.4553], ["Ga", 0.5, 0.3333, 0.4553], ["Ga", 0.6667, 0.6667, 0.4553], ["Ga", 0.8333, 1.0, 0.4553], ["Ga", 0.6667, 0.1667, 0.4553], ["Ga", 0.8333, 0.5, 0.4553], ["Ga", 0.0, 0.8333, 0.4553], ["Ga", 1.0, 0.3333, 0.4553], ["N", 0.0, 0.5, 0.4409], ["N", 0.1667, 0.8333, 0.4409], ["N", 0.0, 0.0, 0.4409], ["N", 0.1667, 0.3333, 0.4409], ["N", 0.3333, 0.6667, 0.4409], ["N", 0.3333, 0.1667, 0.4409], ["N", 0.5, 0.5, 0.4409], ["N", 0.6667, 0.8333, 0.4409], ["N", 0.5, 0.0, 0.4409], ["N", 0.6667, 0.3333, 0.4409], ["N", 0.8333, 0.6667, 0.4409], ["N", 0.8333, 0.1667, 0.4409], ["Ga", 0.0, 0.5, 0.397], ["Ga", 0.1667, 0.8333, 0.397], ["Ga", 0.0, 0.0, 0.397], ["Ga", 0.1667, 0.3333, 0.397], ["Ga", 0.3333, 0.6667, 0.397], ["Ga", 0.3333, 0.1667, 0.397], ["Ga", 0.5, 0.5, 0.397], ["Ga", 0.6667, 0.8333, 0.397], ["Ga", 0.5, 0.0, 0.397], ["Ga", 0.6667, 0.3333, 0.397], ["Ga", 0.8333, 0.6667, 0.397], ["Ga", 0.8333, 0.1667, 0.397], ["N", 0.1667, 0.6667, 0.3826], ["N", 0.3333, 1.0, 0.3826], ["N", 0.1667, 0.1667, 0.3826], ["N", 0.3333, 0.5, 0.3826], ["N", 0.5, 0.8333, 0.3826], ["N", 0.5, 0.3333, 0.3826], ["N", 0.6667, 0.6667, 0.3826], ["N", 0.8333, 1.0, 0.3826], ["N", 0.6667, 0.1667, 0.3826], ["N", 0.8333, 0.5, 0.3826], ["N", 0.0, 0.8333, 0.3826], ["N", 1.0, 0.3333, 0.3826], ["H", 0.3333, 1.0, 0.3597], ["H", 0.1667, 0.1667, 0.3597], ["H", 0.3333, 0.5, 0.3597], ["H", 0.5, 0.8333, 0.3597], ["H", 0.6667, 0.6667, 0.3597], ["H", 0.6667, 0.1667, 0.3597], ["H", 0.8333, 0.5, 0.3597], ["H", 0.0, 0.8333, 0.3597], ["H", 1.0, 0.3333, 0.3597], ["Ga", 0.9977, 0.4974, 0.0026], ["Ga", 0.162, 0.8343, 0.0016], ["Ga", 0.994, 0.9969, 0.001], ["Ga", 0.1659, 0.3319, 0.999], ["Ga", 0.3321, 0.6698, 0.999], ["Ga", 0.3279, 0.168, 0.9974], ["Ga", 0.5005, 0.5028, 0.0014], ["Ga", 0.6678, 0.8403, 0.998], ["Ga", 0.4912, 0.9986, 0.9993], ["Ga", 0.6601, 0.3281, 0.0004], ["Ga", 0.8338, 0.6624, 0.0011], ["Ga", 0.8294, 0.1654, 0.001], ["N", 0.1659, 0.6683, 0.0144], ["N", 0.3297, 0.0035, 0.0143], ["N", 0.1637, 0.1655, 0.0145], ["N", 0.3318, 0.5033, 0.014], ["N", 0.4973, 0.8345, 0.0135], ["N", 0.4952, 0.332, 0.0142], ["N", 0.6689, 0.6722, 0.0131], ["N", 0.8301, 0.0007, 0.0154], ["N", 0.6598, 0.1619, 0.0146], ["N", 0.8278, 0.4934, 0.0151], ["N", 0.9959, 0.8312, 0.0158], ["N", 0.9985, 0.3296, 0.0147], ["Ga", 0.1675, 0.6674, 0.0584], ["Ga", 0.3335, 0.0015, 0.058], ["Ga", 0.1668, 0.1667, 0.058], ["Ga", 0.3326, 0.5004, 0.058], ["Ga", 0.4998, 0.8337, 0.0577], ["Ga", 0.4987, 0.3322, 0.058], ["Ga", 0.6675, 0.6685, 0.0578], ["Ga", 0.8329, 0.9999, 0.0585], ["Ga", 0.6655, 0.1657, 0.0583], ["Ga", 0.8322, 0.4989, 0.0587], ["Ga", 0.9997, 0.8335, 0.0589], ["Ga", 0.0001, 0.3319, 0.0584], ["N", 0.0, 0.5, 0.0727], ["N", 0.1667, 0.8333, 0.0727], ["N", 0.0, 0.0, 0.0727], ["N", 0.1667, 0.3333, 0.0727], ["N", 0.3333, 0.6667, 0.0727], ["N", 0.3333, 0.1667, 0.0727], ["N", 0.5, 0.5, 0.0727], ["N", 0.6667, 0.8333, 0.0727], ["N", 0.5, 0.0, 0.0727], ["N", 0.6667, 0.3333, 0.0727], ["N", 0.8333, 0.6667, 0.0727], ["N", 0.8333, 0.1667, 0.0727], ["Ga", 0.0, 0.5, 0.1167], ["Ga", 0.1667, 0.8333, 0.1167], ["Ga", 0.0, 0.0, 0.1167], ["Ga", 0.1667, 0.3333, 0.1167], ["Ga", 0.3333, 0.6667, 0.1167], ["Ga", 0.3333, 0.1667, 0.1167], ["Ga", 0.5, 0.5, 0.1167], ["Ga", 0.6667, 0.8333, 0.1167], ["Ga", 0.5, 0.0, 0.1167], ["Ga", 0.6667, 0.3333, 0.1167], ["Ga", 0.8333, 0.6667, 0.1167], ["Ga", 0.8333, 0.1667, 0.1167], ["N", 0.1667, 0.6667, 0.1311], ["N", 0.3333, 1.0, 0.1311], ["N", 0.1667, 0.1667, 0.1311], ["N", 0.3333, 0.5, 0.1311], ["N", 0.5, 0.8333, 0.1311], ["N", 0.5, 0.3333, 0.1311], ["N", 0.6667, 0.6667, 0.1311], ["N", 0.8333, 1.0, 0.1311], ["N", 0.6667, 0.1667, 0.1311], ["N", 0.8333, 0.5, 0.1311], ["N", 0.0, 0.8333, 0.1311], ["N", 1.0, 0.3333, 0.1311], ["Ga", 0.1667, 0.6667, 0.1751], ["Ga", 0.3333, 1.0, 0.1751], ["Ga", 0.1667, 0.1667, 0.1751], ["Ga", 0.3333, 0.5, 0.1751], ["Ga", 0.5, 0.8333, 0.1751], ["Ga", 0.5, 0.3333, 0.1751], ["Ga", 0.6667, 0.6667, 0.1751], ["Ga", 0.8333, 1.0, 0.1751], ["Ga", 0.6667, 0.1667, 0.1751], ["Ga", 0.8333, 0.5, 0.1751], ["Ga", 0.0, 0.8333, 0.1751], ["Ga", 1.0, 0.3333, 0.1751], ["N", 0.0, 0.5, 0.1894], ["N", 0.1667, 0.8333, 0.1894], ["N", 0.0, 0.0, 0.1894], ["N", 0.1667, 0.3333, 0.1894], ["N", 0.3333, 0.6667, 0.1894], ["N", 0.3333, 0.1667, 0.1894], ["N", 0.5, 0.5, 0.1894], ["N", 0.6667, 0.8333, 0.1894], ["N", 0.5, 0.0, 0.1894], ["N", 0.6667, 0.3333, 0.1894], ["N", 0.8333, 0.6667, 0.1894], ["N", 0.8333, 0.1667, 0.1894], ["Ga", 0.0, 0.5, 0.2334], ["Ga", 0.1667, 0.8333, 0.2334], ["Ga", 0.0, 0.0, 0.2334], ["Ga", 0.1667, 0.3333, 0.2334], ["Ga", 0.3333, 0.6667, 0.2334], ["Ga", 0.3333, 0.1667, 0.2334], ["Ga", 0.5, 0.5, 0.2334], ["Ga", 0.6667, 0.8333, 0.2334], ["Ga", 0.5, 0.0, 0.2334], ["Ga", 0.6667, 0.3333, 0.2334], ["Ga", 0.8333, 0.6667, 0.2334], ["Ga", 0.8333, 0.1667, 0.2334], ["N", 0.1667, 0.6667, 0.2478], ["N", 0.3333, 1.0, 0.2478], ["N", 0.1667, 0.1667, 0.2478], ["N", 0.3333, 0.5, 0.2478], ["N", 0.5, 0.8333, 0.2478], ["N", 0.5, 0.3333, 0.2478], ["N", 0.6667, 0.6667, 0.2478], ["N", 0.8333, 1.0, 0.2478], ["N", 0.6667, 0.1667, 0.2478], ["N", 0.8333, 0.5, 0.2478], ["N", 0.0, 0.8333, 0.2478], ["N", 1.0, 0.3333, 0.2478], ["H", 0.3333, 1.0, 0.2707], ["H", 0.1667, 0.1667, 0.2707], ["H", 0.3333, 0.5, 0.2707], ["H", 0.5, 0.8333, 0.2707], ["H", 0.6667, 0.6667, 0.2707], ["H", 0.6667, 0.1667, 0.2707], ["H", 0.8333, 0.5, 0.2707], ["H", 0.0, 0.8333, 0.2707], ["H", 1.0, 0.3333, 0.2707], ["O", 0.5377, 0.0009, 0.6697], ["Ti", 0.1526, 0.7426, 0.7625], ["O", 0.6098, 0.1279, 0.8064], ["Ti", 0.0418, 0.3416, 0.695], ["N", 0.9773, 0.9819, 0.9589], ["N", 0.1223, 0.8681, 0.8589], ["Ti", 0.6068, 0.6421, 0.6987], ["Ti", 0.9296, 0.5283, 0.9311], ["N", 0.9238, 0.2328, 0.7803], ["Ti", 0.6643, 0.1498, 0.694], ["Ti", 0.1209, 0.3909, 0.7742], ["N", 0.6601, 0.8823, 0.9563], ["Ti", 0.0842, 0.0405, 0.8741], ["Ti", 0.2668, 0.2207, 0.8211], ["N", 0.1878, 0.3332, 0.9561], ["O", 0.5824, 0.9216, 0.7737], ["O", 0.606, 0.9604, 0.8581], ["Ti", 0.7954, 0.0523, 0.8593], ["Ti", 0.5567, 0.9488, 0.8184], ["Ti", 0.9062, 0.9728, 0.718], ["N", 0.6748, 0.9908, 0.7149], ["O", 0.2298, 0.6659, 0.8574], ["O", 0.8427, 0.2301, 0.6728], ["B", 0.4736, 0.2439, 0.8777], ["O", 0.7597, 0.7654, 0.925], ["Ti", 0.474, 0.5398, 0.809], ["O", 0.4451, 0.9801, 0.957], ["N", 0.3152, 0.8687, 0.9035], ["O", 0.6195, 0.7792, 0.6706], ["Ti", 0.7922, 0.3732, 0.8577], ["O", 0.0713, 0.6882, 0.723], ["Ti", 0.2678, 0.6746, 0.818], ["O", 0.8096, 0.396, 0.8168], ["Ti", 0.1657, 0.1585, 0.693], ["O", 0.7729, 0.4943, 0.7208], ["O", 0.87, 0.6766, 0.7617], ["O", 0.5266, 0.4887, 0.671], ["O", 0.4519, 0.3511, 0.8958], ["O", 0.3496, 0.8236, 0.7156], ["O", 0.0601, 0.5132, 0.6741], ["O", 0.6253, 0.2913, 0.6699], ["O", 0.0794, 0.0034, 0.7259], ["O", 0.1694, 0.4888, 0.8095], ["O", 0.0118, 0.4832, 0.9621], ["O", 0.8765, 0.6534, 0.961], ["Ti", 0.3848, 0.3772, 0.9365], ["Ti", 0.1263, 0.6881, 0.8867], ["Ti", 0.5635, 0.2719, 0.8095], ["N", 0.4767, 0.6661, 0.7223], ["O", 0.0416, 0.9623, 0.7856], ["N", 0.1529, 0.2107, 0.8972], ["Ti", 0.304, 0.3683, 0.879], ["O", 0.6456, 0.6915, 0.7746], ["B", 0.6419, 0.2557, 0.7424], ["O", 0.5963, 0.4711, 0.8014], ["N", 0.5377, 0.1913, 0.7203], ["O", 0.1192, 0.9741, 0.9145], ["O", 0.8998, 0.9857, 0.8798], ["O", 0.8528, 0.7539, 0.8209], ["O", 0.9437, 0.5792, 0.8595], ["N", 0.1611, 0.2315, 0.7832], ["Ti", 0.6699, 0.5151, 0.7592], ["Ti", 0.4992, 0.8355, 0.6967], ["O", 0.9848, 0.6986, 0.9114], ["O", 0.5098, 0.5017, 0.9602], ["Ti", 0.8406, 0.8013, 0.782], ["O", 0.0113, 0.4944, 0.7665], ["N", 0.5391, 0.4662, 0.727], ["O", 0.7939, 0.1485, 0.9597], ["O", 0.0139, 0.0083, 0.6723], ["B", 0.6581, 0.7973, 0.9298], ["O", 0.7607, 0.238, 0.7379], ["Ti", 0.476, 0.7259, 0.7671], ["O", 0.159, 0.8555, 0.9603], ["Ti", 0.2132, 0.0881, 0.7635], ["N", 0.3084, 0.1689, 0.9531], ["N", 0.4641, 0.7148, 0.8124], ["O", 0.3451, 0.7014, 0.669], ["Ti", 0.4494, 0.843, 0.9281], ["N", 0.5971, 0.3045, 0.8554], ["O", 0.3293, 0.678, 0.9556], ["Ti", 0.9922, 0.7243, 0.8335], ["N", 0.37, 0.1774, 0.7936], ["O", 0.3306, 0.1849, 0.672], ["O", 0.6479, 0.0369, 0.9197], ["O", 0.1068, 0.7144, 0.8042], ["N", 0.3683, 0.5015, 0.7724], ["Ti", 0.8502, 0.3556, 0.7789], ["N", 0.3528, 0.4039, 0.8365], ["Ti", 0.7389, 0.0549, 0.7539], ["Ti", 0.9786, 0.0982, 0.7954], ["O", 0.8373, 0.2341, 0.8632], ["O", 0.2906, 0.2469, 0.7266], ["O", 0.2984, 0.7132, 0.7706], ["O", 0.643, 0.3012, 0.9594], ["O", 0.4951, 0.1629, 0.9026], ["O", 0.1744, 0.8281, 0.6692], ["O", 0.8007, 0.0135, 0.82], ["O", 0.0782, 0.1092, 0.8352], ["Ti", 0.8939, 0.6618, 0.7104], ["N", 0.3307, 0.1438, 0.8607], ["O", 0.9814, 0.1652, 0.7126], ["O", 0.1628, 0.4255, 0.7298], ["O", 0.8671, 0.6552, 0.6707], ["N", 0.6585, 0.3378, 0.7681], ["N", 0.0821, 0.5322, 0.9091], ["Ti", 0.9387, 0.8152, 0.937], ["N", 0.3259, 0.4888, 0.9105], ["O", 0.2282, 0.9248, 0.7598], ["N", 0.8522, 0.9716, 0.759], ["O", 0.3743, 0.9028, 0.8272], ["O", 0.5485, 0.7666, 0.9109], ["N", 0.1663, 0.3175, 0.673], ["B", 0.7097, 0.0239, 0.946], ["Ti", 0.1992, 0.5001, 0.9361], ["Ti", 0.3577, 0.4573, 0.7336], ["O", 0.7875, 0.3778, 0.9078], ["Ti", 0.4984, 0.309, 0.697], ["O", 0.7908, 0.7656, 0.7137], ["Ti", 0.2837, 0.9853, 0.9357], ["Ti", 0.1225, 0.1366, 0.9386], ["Ti", 0.1981, 0.7097, 0.6903], ["Ti", 0.6501, 0.2163, 0.9262], ["Ti", 0.316, 0.9643, 0.8618]]}, "definitions": "The barrier for holes is the channel's valence edge less the insulator's, and that for electrons is the insulator's conduction edge less the channel's. By our own rule, the glass's valence edge passes over one filled level for every 20 anions, which in oxides usually puts it 0.2 to 0.7 eV under the highest, and with nitrogen can put it further. Its conduction edge passes over up to as many empty levels that are spread over fewer than ten atoms.", "run_times": ["r²SCAN and HSE06 on the channel's crystal (4 atoms): 11 s on 16 vCPUs (Intel Xeon).", "melt, quench and vibrations of the glass with PET-MAD, 6 runs (108 atoms): 790 to 1,838 s each on 4 vCPUs (AMD EPYC, Intel Xeon).", "r²SCAN relaxation of the glass in the DFT code, 6 runs (108 atoms): 291 to 974 s each on 16 vCPUs (AMD EPYC, Intel Xeon).", "levels of the glass in the DFT code, once with HSE06 and twice with dielectric-dependent PBE0, 6 runs (108 atoms): 263 to 928 s each on 16 vCPUs (AMD EPYC, Intel Xeon).", "melt and quench of the insulator on the channel with PET-MAD, 10 runs (292 atoms): 612 to 6,033 s each on 16 vCPUs (AMD EPYC, Intel Xeon).", "r²SCAN relaxation of the stack in the DFT code, 10 runs (382 atoms): 418 to 1,935 s each on 16 vCPUs (AMD EPYC, Intel Xeon)."]}